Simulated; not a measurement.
{"series": "Defects on B's site in BAs, at a charge of −2, as scatterers of heat", "what_changes": "the guest", "about": "These values are gathered from the members' own records, and the series may have further members that aren't given here. A pair of members is compared in the methods that have both. The methods disagree on it if two put it in opposite orders, each by more than any stated margin, and it's otherwise too close to tell if one is within that margin. Signs are counted likewise. A percentage is null where the mean size is within the margin. Agreement between methods doesn't show that they're right.", "quantities": [{"quantity": "the thermal resistivity that 1e20 defects per cm³ add at 300 K, in m K/kW", "methods_and_checks": ["Each value is from VASP's force constants in that method, our T-matrix for one defect, and phono3py's Boltzmann equation, with our own sum over the three lowest branches. HSE06 and PBEsol take part of their force constants from r²SCAN, so the three aren't independent. Scattering by free carriers is left out, and for dopants that give them the measured added resistivity is typically four times r²SCAN's. For other impurities r²SCAN's is typically off by a factor of 1.6, either way. Both missed our pass mark of 1.5. Defects nearly always lower the conductivity, so the tally of signs says little here."], "members": [{"member": "Na", "note": "It's rough in HSE06 and PBEsol, for a reason that its own record gives. In r²SCAN the guest has moved 1.6 Å off the site of the B that it replaces, so it isn't a plain substitution, and is more like an interstitial beside a vacancy.", "r²SCAN": 10.7, "HSE06": 10.8, "PBEsol": 11.4}, {"member": "Cu", "r²SCAN": 6.38, "HSE06": 6.38, "PBEsol": 6.36}], "agreement": {"all methods": {"on_each_member's_sign": {"agree": 2, "disagree": 0}, "on_each_pair's_order": {"agree": 1, "disagree": 0}}, "HSE06 against r²SCAN": {"on_each_member's_sign": {"agree": 2, "disagree": 0}, "on_each_pair's_order": {"agree": 1, "disagree": 0}, "mean_difference": 0.05, "mean_absolute_difference_as_percent_of_the_mean_size": 0.6, "mean_absolute_difference_in_changes_between_members_as_percent_of_their_mean_size": 2.3}, "PBEsol against r²SCAN": {"on_each_member's_sign": {"agree": 2, "disagree": 0}, "on_each_pair's_order": {"agree": 1, "disagree": 0}, "mean_difference": 0.34, "mean_absolute_difference_as_percent_of_the_mean_size": 4.2, "mean_absolute_difference_in_changes_between_members_as_percent_of_their_mean_size": 16.7}}}, {"quantity": "the fall in the conductivity, as a mean over directions, at 300 K with 1e20 defects per cm³, in per cent", "methods_and_checks": ["Each value is from VASP's force constants in that method, our T-matrix for one defect, and phono3py's Boltzmann equation, with our own sum over the three lowest branches. HSE06 and PBEsol take part of their force constants from r²SCAN, so the three aren't independent. Scattering by free carriers is left out, and for dopants that give them the measured added resistivity is typically four times r²SCAN's. For other impurities r²SCAN's is typically off by a factor of 1.6, either way. Both missed our pass mark of 1.5. Defects nearly always lower the conductivity, so the tally of signs says little here."], "members": [{"member": "Na", "note": "It's rough in HSE06 and PBEsol, for a reason that its own record gives. In r²SCAN the guest has moved 1.6 Å off the site of the B that it replaces, so it isn't a plain substitution, and is more like an interstitial beside a vacancy.", "r²SCAN": 93.9, "HSE06": 94.6, "PBEsol": 93.4}, {"member": "Cu", "r²SCAN": 90.2, "HSE06": 91.2, "PBEsol": 88.8}], "agreement": {"margin": 1.0, "all methods": {"on_each_member's_sign": {"agree": 2, "disagree": 0}, "on_each_pair's_order": {"agree": 1, "disagree": 0}}, "HSE06 against r²SCAN": {"on_each_member's_sign": {"agree": 2, "disagree": 0}, "on_each_pair's_order": {"agree": 1, "disagree": 0}, "mean_difference": 0.85, "mean_absolute_difference_as_percent_of_the_mean_size": 0.9, "mean_absolute_difference_in_changes_between_members_as_percent_of_their_mean_size": 8.1}, "PBEsol against r²SCAN": {"on_each_member's_sign": {"agree": 2, "disagree": 0}, "on_each_pair's_order": {"agree": 1, "disagree": 0}, "mean_difference": -0.95, "mean_absolute_difference_as_percent_of_the_mean_size": 1.0, "mean_absolute_difference_in_changes_between_members_as_percent_of_their_mean_size": 24.3}}}, {"quantity": "the guest's mean stiffness against being moved alone, as a change in per cent from that of the atom that it replaces", "methods_and_checks": ["Each value is from VASP's force constants in that method, our T-matrix for one defect, and phono3py's Boltzmann equation, with our own sum over the three lowest branches. HSE06 and PBEsol take part of their force constants from r²SCAN, so the three aren't independent. Scattering by free carriers is left out, and for dopants that give them the measured added resistivity is typically four times r²SCAN's. For other impurities r²SCAN's is typically off by a factor of 1.6, either way. Both missed our pass mark of 1.5."], "members": [{"member": "Na", "note": "It's rough in HSE06 and PBEsol, for a reason that its own record gives. In r²SCAN the guest has moved 1.6 Å off the site of the B that it replaces, so it isn't a plain substitution, and is more like an interstitial beside a vacancy.", "r²SCAN": -31.0, "HSE06": -35.0, "PBEsol": -34.0}, {"member": "Cu", "r²SCAN": -14.0, "HSE06": -20.0, "PBEsol": -14.0}], "agreement": {"margin": 2.0, "all methods": {"on_each_member's_sign": {"agree": 2, "disagree": 0}, "on_each_pair's_order": {"agree": 1, "disagree": 0}}, "HSE06 against r²SCAN": {"on_each_member's_sign": {"agree": 2, "disagree": 0}, "on_each_pair's_order": {"agree": 1, "disagree": 0}, "mean_difference": -5.0, "mean_absolute_difference_as_percent_of_the_mean_size": 22.2, "mean_absolute_difference_in_changes_between_members_as_percent_of_their_mean_size": 11.8}, "PBEsol against r²SCAN": {"on_each_member's_sign": {"agree": 2, "disagree": 0}, "on_each_pair's_order": {"agree": 1, "disagree": 0}, "mean_difference": -1.5, "mean_absolute_difference_as_percent_of_the_mean_size": 6.7, "mean_absolute_difference_in_changes_between_members_as_percent_of_their_mean_size": 17.6}}}]}